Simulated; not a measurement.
{"formula": "CuGaTe2", "space_group": "I-42d", "property": "refractive index and optical absorption", "method": {"name": "r²SCAN+rVV10 by independent particles, moved to HSE06's gap, without excitons, local fields, phonons or spin–orbit coupling", "program": "dft", "known_error": "In our tests on 54 crystals with direct gaps over 1.2 eV, it missed the refractive index measured below the gap by 3% on average, while Abbe numbers were about a quarter too high, and absorption near the edge was often only half the measured."}, "notes": ["The onsets share the error of HSE06's gap. In our tests on 80 compounds of Cu or Ag, HSE06 missed the measured gap by 0.35 eV on average, and was usually too narrow.", "The remaining notes are on the crystal's structure and ground state.", "r²SCAN+rVV10 puts Cu's and Ag's filled d levels too high, so such a compound's gap is typically 0.6 to 1.1 eV too narrow, and can close.", "With spin–orbit coupling a gap in r²SCAN+rVV10 is usually too narrow, so it needn't be nearer the real one than the gap without."], "caution": "Some of these results are doubtful; see the notes after them.", "values": {"refractive_index_at_long_wavelengths": 3.19, "electronic_permittivity": 10.2, "refractive_index_at_589_nm": 4.07, "refractive_index_at_589_nm_by_polarisation": {"across c": 4.07, "along c": 4.09}, "birefringence_at_long_wavelengths": 0.017, "birefringence_at_589_nm": 0.023, "abbe_number": null, "onset_of_direct_absorption_at_1_per_μm_eV": 1.45, "onset_above_band_gap_eV": 0.07, "onset_of_direct_absorption_at_10_per_μm_eV": 2.17, "direct_absorption_at_589_nm_per_μm": 7.5, "efficiency_of_an_ideal_solar_cell_0.5_μm_thick_by_direct_absorption_percent": 30.7}, "measured": ["Measured: electronic permittivity 8 (298 K, from refractive index squared).", "Measured: refractive index 2.83 (at 2480 nm).", "Measured: refractive index 3.3 (chalcopyrite)."], "structure": {"cell": {"a": 6.002, "c": 11.954}, "sites": [["Cu", "4a", 0, 0, 0], ["Ga", "4b", 0, 0, 0.5], ["Te", "8d", 0.2382, 0.25, 0.125]], "relaxed_in": "r²SCAN+rVV10", "starting_structure": "a calculated one from the Materials Project"}, "ground_state": {"method": "r²SCAN+rVV10", "program": "dft", "energy_above_hull_meV_per_atom": 0, "magnetic_order": "none"}, "notes_on_the_results": {"notes": ["Every transition is moved up by 0.61 eV, which makes the least direct gap 1.39 eV, as in HSE06. That is also its band gap.", "The transition across r²SCAN+rVV10's least direct gap, at Γ, is allowed: its Kane energy 2|p|²/m is 3.2 eV, as a mean over polarisations (0.00 across c and 9.5 along c). Another strong transition lies only 0.05 eV higher, and isn't counted.", "The polarisations' onsets lie close together: their spread, from where one reaches 1 per μm to where all do, is 0.03 eV.", "Up to 8 eV, the mean ε₂, smoothed, has peaks of 12 at 2.5 eV and 14 at 5.3 eV.", "Light of 589 nm lies above the direct gap, so the index there is the real part of a complex one, which we haven't tested and which can change fast with the wavelength. The mean index doesn't rise from 656 nm to 486, where it is 3.79 and 3.79, so it has no Abbe number.", "Sunlight (AM1.5G) offers 33.3 mA/cm² above the band gap of 1.39 eV, of which a film 500 nm thick on a mirror, with no reflection at its front, absorbs 30.5. With only the radiative loss of a perfect absorber with that gap, a film's efficiency would be 30.7%.", "Spin–orbit coupling, which is left out, narrows the least direct gap by 0.25 eV, and may move the onsets by as much. The absorption at 589 nm could then be much stronger.", "The remaining notes are on the crystal's structure and ground state.", "Learned potentials relaxed some other structures of this formula and put them higher, and DFT didn't calculate them, so one may still be lower."]}, "run_times": {"this_property": ["HSE06 single point with band energies (8 atoms, 75 k-points, bands at 3 k-points): 41 s on 16 vCPUs (AMD EPYC).", "r²SCAN+rVV10 single point with independent-particle optics, 2 runs (8 atoms, 147 k-points): 29 s (1 k-point for the optics, 13 empty bands) and 2.3 min (40 empty bands) on 4 vCPUs (AMD EPYC).", "Together these used 22 vCPU-minutes."]}}